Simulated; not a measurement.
{"formula": "AlPS4", "space_group": "P222", "property": "piezoelectric response", "method": {"name": "r²SCAN+rVV10, from the Berry phases and stresses of strained cells, the Born charges and the vibrations at Γ, at 0 K, with the response to a field in r²SCAN", "program": "dft", "known_error": "In our tests of r²SCAN on three crystals like wurtzite, d₃₃ was 2 to 20% from the measured one, and a soft crystal's coefficients, or those whose electrons' and atoms' parts largely cancel, can be much further off."}, "notes": ["The coefficients are the independent ones of one domain, in Voigt's notation, with x along a and y in the plane of a and b. e is for a held strain, and d for a free crystal. Both change sign in the inverted crystal.", "The remaining notes are on the crystal's structure and ground state.", "A real form can lie above another if it is made at high pressure or temperature. DFT can also misrank two forms, as r²SCAN puts rutile above anatase, and hcp Co above bcc.", "The gap in r²SCAN+rVV10 is typically 20 to 30% too narrow, by our tests."], "caution": "Some of these results are doubtful; see the notes after them.", "structure": {"cell": {"a": 5.639, "b": 5.643, "c": 9.51}, "sites": [["Al", "1a", 0, 0, 0], ["Al", "1f", 0.5, 0, 0.5], ["P", "1b", 0.5, 0, 0], ["P", "1h", 0.5, 0.5, 0.5], ["S", "4u", 0.275, 0.2076, 0.8816], ["S", "4u", 0.2889, 0.2761, 0.3838]], "relaxed_in": "r²SCAN+rVV10", "starting_structure": "a measured one from the Crystallography Open Database"}, "values": {"largest_longitudinal_e_C_per_m2": null, "largest_longitudinal_d_pC_per_N": null, "largest_shear_d_pC_per_N": null, "size_of_hydrostatic_d_pC_per_N": null, "largest_longitudinal_g_mV_m_per_N": null, "largest_thickness_coupling_k2_percent": null, "largest_shear_thickness_coupling_k2_percent": null, "largest_clamped_film_e31f_C_per_m2": null, "largest_harvesting_figure_GPa": null, "e_C_per_m2": null, "d_pC_per_N": null}, "ground_state": {"method": "r²SCAN+rVV10", "program": "dft", "energy_above_hull_meV_per_atom": 23, "magnetic_order": "none"}, "notes_on_the_results": {"notes": ["The numbers that follow are only as calculated, and are too unsure to count as results. With the atoms free, the lowest eigenvalue of the elastic constants, which counts a shear's constant twice, is 0.2 GPa, which is within its error of zero, so the calculation can't tell whether the crystal is mechanically stable.", "Piezoelectric stress coefficients, with x along a and y in the plane of a and b: e₁₄ = −0.01, e₂₅ = −0.03 and e₃₆ = 0.02 C/m². Strain coefficients, for a free crystal, as calculated but too unsure to count: d₁₄ = −1.1, d₂₅ = −6.3 and d₃₆ = 207 pC/N.", "Elastic constants, with the atoms free and no field: C₁₁ = 67.4, C₁₂ = −0.4, C₁₃ = 6.7, C₂₂ = 67.7, C₂₃ = 7.1, C₃₃ = 11.7, C₄₄ = 6.4, C₅₅ = 5.4 and C₆₆ = 0.1 GPa.", "The longitudinal e is largest in size along (x, y, z) = (0.58, 0.58, 0.58), at −0.01 C/m². Of that, 0.00 comes from the electrons with the atoms held, and −0.01 from the atoms' shifts.", "A plate's most nearly longitudinal thickness vibration has a coupling k² of under 0.1%, however the plate is cut. A shear thickness vibration's k² is up to 0.1%, with the normal along (x, y, z) = (0.73, 0.69, 0.00). Its motion is along (x, y, z) = (0.00, 0.00, 1.00), with an e of 0.02 C/m² in size and a stiffness at zero field of 5.9 GPa. The static permittivity along that normal is 5.3.", "In a film that its substrate holds in the plane, the transverse coefficient e₃₁,f, which is the charge on its faces for a stretch in the plane, is up to 0.04 C/m² in size, with the film's normal along (x, y, z) = (0.09, 0.97, 0.22). The harvesting figure e₃₁,f²/ε is under 0.1 GPa.", "The strain coefficients d are too unsure to count one by one, since together they would change by more than a quarter with C₁₁, C₂₂, … C₆₆ each 1 GPa stiffer and the vibrations stiffer by their likely error. Most of that change comes from the elastic constants. So stiffened, the largest longitudinal d would be 1.1 pC/N, a plate's largest voltage coefficient g would be 25.8 mV m/N and the largest shear coefficient would be 11.0 pC/N. The crystal isn't polar, so an equal pressure on all sides gives no polarisation.", "No total e here reaches 0.1 C/m², and two programs' values can differ by 0.02 C/m², so e and the figures that follow from it are rough.", "Those oversensitive figures came out as follows: the largest longitudinal d 38.5 pC/N, a plate's largest g 862.3 mV m/N and the largest shear coefficient 207.2 pC/N.", "The remaining notes are on the crystal's structure and ground state.", "Its volume ends 5% larger than in the measured structure from which it began, which is beyond the usual error.", "The crystal lies 23 meV per atom above another structure of this formula, one built by analogy with a form of GaPS₄, in space group P2_1/c."]}, "run_times": {"this_property": ["r²SCAN+rVV10 finite-difference Γ-point phonons with their ground state (12 atoms, 36 k-points): 50 s on 16 vCPUs (AMD EPYC).", "r²SCAN DFPT permittivity and Born charges with their ground state (12 atoms, 36 k-points, further k-points of its own for the field's response): 18 s on 16 vCPUs (AMD EPYC).", "r²SCAN+rVV10 single point with Berry-phase polarisation, 7 runs (12 atoms, 75 k-points): 13 to 17 s each on 4 vCPUs (AMD EPYC), summing to 1.8 min.", "Together these used 25 vCPU-minutes."]}}